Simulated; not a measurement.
{"formula": "CsCaCuF6", "space_group": "Imma", "property": "relaxed structure and formation energy", "method": {"name": "r²SCAN", "program": "dft", "known_error": "On oxides and halides in our tests, it missed measured formation enthalpies by 0.07 eV per atom and volumes by 1% on average. Its competing phases and elements may have used any of our builds. Put on one zero, their energies agreed within 0.13 meV per atom in nine of ten, but about one magnetic run in fifty ended in another state."}, "notes": ["A learned potential took the relaxation's first steps, and DFT finished it. No distortion of lower symmetry was looked for, except any that an order of spins or orbitals brings, so the crystal may be unstable against one.", "The hull is built from a list of measured and predicted phases of these elements, in the same method. Most of those were relaxed by a learned potential and then loosely by DFT, which in a few left the potential's cell as it was.", "In our tests the cohesive energies of 22 transition metals missed by 0.4 eV per atom on average, and a compound carries its elements' errors in proportion.", "A label such as F1 counts that element's sites, in the structure's order.", "The formation energy is relative to bcc Cs, fcc Ca, fcc Cu and F₂ molecules.", "Our list of phases has no other structure of this formula, so none was compared.", "r²SCAN can choose the wrong magnetic order, or give one to a crystal that really has none."], "caution": "Some of these results are doubtful; see the notes after them.", "values": {"formation_energy_eV_per_atom": -2.878, "energy_above_hull_meV_per_atom": 5, "cohesive_energy_eV_per_atom": 4.2, "band_gap_eV": 1.62, "gap_is_direct": true, "least_direct_gap_eV": 1.62, "density_g_per_cm3": 3.93, "volume_Å3_per_atom": 16.45, "magnetic_order": "antiferromagnetic", "kind_of_order_is_decided_in_this_method": true, "net_moment_μB_per_formula_unit": 0.0, "dimensions_of_bonding": 3, "is_polar": false, "nearest_neighbours_Å": {"Cu–F": 1.88, "Ca–F": 2.2, "Cs–F": 3.01}, "neighbours": {"Cs": "9 F (1 at 3.01, 4 at 3.18 and 4 at 3.21 Å) [3 more F at 3.72 to 3.74 Å]", "Ca": "6 F (2 at 2.20 and 4 at 2.32 Å) [CaF₆ octahedron, angles 72 to 108°; 2 more F at 3.09 Å]", "Cu": "6 F at 1.88 Å [CuF₆ octahedron]", "F1": "2 Cu at 1.88 Å (171° apart)", "F2": "2 Ca at 2.20 Å (125° apart) and 1 Cs at 3.01 Å", "F3": "1 Cu at 1.88 Å, 1 Ca at 2.32 Å and 2 Cs at 3.18 and 3.21 Å"}, "shortest_distances_of_other_pairs_Å": {"Ca–Cu": 3.71, "Cu–Cu": 3.74, "Ca–Ca": 3.9}, "lowest_mixture_of_other_formulas": [{"formula": "CsCuF4", "space_group": "P4/mmm", "share_of_atoms": 0.667, "formation_energy_eV_per_atom": -2.202, "structure_is_from": "our own calculations"}, {"formula": "CaF2", "space_group": "Fm-3m", "share_of_atoms": 0.333, "formation_energy_eV_per_atom": -4.245, "structure_is_from": "the Materials Project"}], "energy_above_that_mixture_meV_per_atom": 5}, "structure": {"cell": {"a": 7.486, "b": 7.795, "c": 10.149}, "sites": [["Cs", "4e", 0, 0.25, 0.6026], ["Ca", "4a", 0, 0, 0], ["Cu", "4c", 0.25, 0.25, 0.25], ["F", "4e", 0, 0.25, 0.2358], ["F", "4e", 0, 0.25, 0.8996], ["F", "16j", 0.2517, 0.0799, 0.1191]], "relaxed_in": "r²SCAN", "before_relaxation": {"source": "a calculated one from the Alexandria database", "space_group": "Imma", "cell": {"a": 7.67, "b": 7.861, "c": 10.281}, "sites": [["Cs", "4e", 0, 0.25, 0.604], ["Ca", "4a", 0, 0, 0], ["Cu", "4c", 0.25, 0.25, 0.25], ["F", "4e", 0, 0.25, 0.2389], ["F", "4e", 0, 0.25, 0.8992], ["F", "16j", 0.2493, 0.0782, 0.1185]]}}, "notes_on_the_results": {"notes": ["Through its 6 F, Ca shares corners with 2 Ca (Ca–F–Ca 125°) and 4 Cu. Through its 6 F, Cu shares corners with 4 Ca and 2 Cu (Cu–F–Cu 171°). That count leaves out Cs.", "The band gap is direct, at the zone-boundary point k = (0.5, 0, 0.5). The conduction bands are as low at a point near k = (0.56, 0, 0), to within 0.01 eV. Here k is in the reciprocal axes of the conventional cell.", "Without a U, the gap in r²SCAN of a compound with moments on an open d shell can be several times too narrow."]}, "run_times": {"relaxation_and_ground_state": ["The learned potential PET-MAD, first guess at the structure, which DFT may not use (18 atoms): 11 s on 4 vCPUs (AMD EPYC).", "r²SCAN single point, 4 runs (18 atoms): from 13 s (72 k-points, light settings) to 24 s (4×4×4 k-mesh, spin-polarised, light settings) on 4 vCPUs (Intel Xeon), summing to 77 s.", "r²SCAN single point, 18 runs (spin-polarised): from 10 s (18 atoms, 128 k-points, light settings) to 54 s (36 atoms, 64 k-points, light settings) on 16 vCPUs, summing to 6.7 min.", "r²SCAN relaxation, 2 runs (18 atoms, spin-polarised, 7 steps): 14 s (3×3×3 k-mesh) and 19 s (5×5×5 k-mesh) on 16 vCPUs.", "r²SCAN single point with band energies, 3 runs (18 atoms, 5×5×5 k-mesh, spin-polarised): from 29 s (bands at 62 k-points) to 41 s (bands at 81 k-points) on 16 vCPUs (Intel Xeon), summing to 1.8 min.", "Together these used 2.5 vCPU-hours."]}}